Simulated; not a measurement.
{"formula": "Ta3SiC", "space_group": "Cmcm", "property": "phonon spectrum", "method": {"name": "harmonic phonons by finite displacements in r²SCAN", "program": "The DFT code for the forces and phonopy 4.13 for the interpolation, with our own scripts for the force constants and sums", "known_error": "In our tests on crystals that r²SCAN makes metals without moments, the entropy at 298 K was typically 2% from the measured one and at worst 13% too low (13 crystals), the highest optical frequency at Γ, without any longitudinal shift, typically 4% and at worst 14% (14), and the zone's boundary wasn't tested."}, "notes": ["The force constants are from frozen waves at 6 distinct wavevectors, on a superlattice that is at least 6 Å across.", "The electrons are smeared by 0.15 eV, which weakens any anomaly that comes from the Fermi surface.", "On a superlattice under 10 Å across the displacements may be off by 5% or more, since it has few of the long waves on which they rest.", "The sums over the modes are given whether or not the crystal survives to each temperature, and leave out anharmonicity, thermal expansion and the electrons' part.", "The k-points can move a metal's low modes far: in our tests a denser mesh raised one by half in one metal, and made a large imaginary one real in another.", "An instability that the Fermi surface causes between the calculated wavevectors could be missed, as could a weak one to a uniform strain.", "The Debye temperature is that of a Debye spectrum with the same mean frequency, and can lie far from the usual one, which rests on the sound waves.", "The dispersion's lines are in the reciprocal axes of the conventional cell, and run from Γ up to the wave that doubles the primitive cell. A point with * is interpolated, which is least sure for the lowest branches, and can make a real mode imaginary. On a superlattice under 10 Å across, a low mode with * can be off by half or more, as one was in our test of HfVGe.", "Wavevectors q are in the reciprocal axes of the conventional cell. After ≡ comes the shortest equivalent one.", "The values leave out spin–orbit coupling."], "values": {"has_imaginary_modes": false, "highest_frequency_cm-1": 746, "optical_frequencies_at_gamma_cm-1": [102, 109, 124, 124, 133, 138, 142, 144, 145, 145, 152, 153, 159, 190, 211, 364, 364, 367, 377, 395, 398, 564, 566, 599, 618, 685, 741], "frequencies_at_zone_boundary_cm-1": {"q = (0, 0, 1/2)": [61, 61, 66, 66, 105, 105, 132, 132, 135, 135, 142, 142, 153, 153, 157, 157, 197, 197, 363, 363, 374, 374, 396, 396, 567, 567, 605, 605, 714, 714], "q = (1, 0, 1/2) ≡ (0, 1, 1/2)": [62, 62, 106, 106, 112, 112, 120, 120, 139, 139, 148, 148, 151, 151, 156, 156, 184, 184, 369, 369, 376, 376, 395, 395, 551, 551, 594, 594, 704, 704], "q = (1, 0, 0) ≡ (0, 1, 0)": [77, 84, 87, 93, 102, 102, 131, 134, 138, 138, 138, 142, 144, 150, 161, 169, 173, 203, 369, 374, 375, 378, 393, 396, 543, 560, 593, 599, 674, 730], "q = (1/2, 1/2, 0)": [85, 112, 118, 127, 128, 134, 137, 141, 148, 152, 154, 157, 157, 168, 174, 180, 183, 209, 357, 366, 366, 369, 431, 432, 571, 573, 581, 591, 683, 746], "q = (1/2, 1/2, 1/2)": [100, 100, 119, 119, 130, 130, 137, 137, 149, 149, 158, 158, 164, 164, 178, 178, 195, 195, 363, 363, 367, 367, 432, 432, 568, 568, 585, 585, 714, 714]}, "dispersion_cm-1": {"(ζ, 0, 0)": {"ζ = 0": [0, 0, 0, 102, 109, 124, 124, 133, 138, 142, 143, 145, 145, 152, 153, 159, 190, 211, 364, 364, 367, 377, 395, 398, 564, 566, 599, 618, 685, 741], "ζ = 1/2*": [84, 111, 125, 128, 130, 130, 134, 142, 148, 150, 153, 153, 158, 173, 173, 180, 183, 209, 359, 365, 367, 367, 431, 432, 577, 577, 578, 585, 683, 746], "ζ = 1": [77, 84, 87, 93, 102, 102, 131, 134, 138, 138, 138, 142, 144, 150, 161, 169, 173, 203, 369, 374, 375, 378, 393, 396, 543, 560, 593, 599, 674, 730]}, "(0, ζ, 0)": {"ζ = 0": [0, 0, 0, 102, 109, 124, 124, 133, 138, 142, 143, 145, 145, 152, 153, 159, 190, 211, 364, 364, 367, 377, 395, 398, 564, 566, 599, 618, 685, 741], "ζ = 1/2*": [49, 58, 71, 102, 112, 115, 122, 126, 131, 136, 139, 141, 152, 154, 159, 162, 184, 207, 365, 367, 373, 378, 394, 397, 554, 563, 596, 608, 680, 736], "ζ = 1": [77, 84, 87, 93, 102, 102, 131, 134, 138, 138, 138, 142, 144, 150, 161, 169, 173, 203, 369, 374, 375, 378, 393, 396, 543, 560, 593, 599, 674, 730]}, "(0, 0, ζ)": {"ζ = 0": [0, 0, 0, 102, 109, 124, 124, 133, 138, 142, 143, 145, 145, 152, 153, 159, 190, 211, 364, 364, 367, 377, 395, 398, 564, 566, 599, 618, 685, 741], "ζ = 1/4*": [31, 34, 58, 89, 94, 127, 128, 130, 136, 140, 144, 144, 150, 152, 153, 159, 191, 206, 363, 364, 370, 376, 395, 397, 565, 567, 600, 613, 694, 733], "ζ = 1/2": [61, 61, 66, 66, 105, 105, 132, 132, 135, 135, 142, 142, 153, 153, 157, 157, 197, 197, 363, 363, 374, 374, 396, 396, 567, 567, 605, 605, 714, 714]}}, "density_of_states": {"bin_width_cm-1": 40, "percent_of_modes": [0, 3, 11, 32, 11, 2, 0, 0, 0, 14, 5, 0, 0, 1, 11, 1, 0, 4, 3]}, "mean_frequency_cm-1": 285, "mean_frequency_by_element_cm-1": {"Ta": 147, "Si": 370, "C": 613}, "debye_temperature_of_the_mean_frequency_K": 546, "widest_gap_cm-1": 145, "branch_groups": [{"branches": 18, "range_cm-1": [0, 212], "kinetic_energy_percent": {"Ta": 98}}, {"branches": 4, "range_cm-1": [357, 378], "kinetic_energy_percent": {"Si": 94}}, {"branches": 2, "range_cm-1": [393, 432], "kinetic_energy_percent": {"Si": 95}}, {"branches": 4, "range_cm-1": [543, 618], "kinetic_energy_percent": {"C": 98}}, {"branches": 2, "range_cm-1": [674, 746], "kinetic_energy_percent": {"C": 97}}], "zero_point_energy_meV_per_atom": 52.9, "vibrational_free_energy_meV_per_atom": {"50 K": 53, "100 K": 50, "200 K": 37, "298 K": 15, "600 K": -91, "1000 K": -289}, "vibrational_entropy_J_per_K_mol_atoms": {"50 K": 1.9, "100 K": 7.6, "200 K": 17.7, "298 K": 25.4, "600 K": 41.0, "1000 K": 53.3}, "isochoric_heat_capacity_J_per_K_mol_atoms": {"50 K": 4.9, "100 K": 11.5, "200 K": 17.7, "298 K": 20.6, "600 K": 23.6, "1000 K": 24.4}, "isochoric_specific_heat_at_298_K_J_per_g_K": 0.177, "mean_on_site_force_constant_N_per_m": {"Ta": 267, "Si": 234, "C": 272}, "rms_displacement_along_one_axis_at_298_K_Å": {"Ta": 0.052, "Si": 0.059, "C": 0.059}, "rms_displacement_along_one_axis_at_0_K_Å": {"Ta": 0.027, "Si": 0.042, "C": 0.05}, "rms_displacement_by_axis_at_298_K_Å": {"Ta": {"a": 0.049, "b": 0.056, "c": 0.051}, "Si": {"a": 0.056, "b": 0.062, "c": 0.058}, "C": {"a": 0.06, "b": 0.06, "c": 0.059}}}, "structure": {"cell": {"a": 3.315, "b": 10.414, "c": 8.204}, "sites": [["Ta", "4c", 0, 0.0568, 0.25], ["Ta", "8f", 0, 0.3631, 0.0547], ["Si", "4c", 0, 0.7444, 0.25], ["C", "4a", 0, 0, 0]], "relaxed_in": "r²SCAN", "starting_structure": "a calculated one from the Open Quantum Materials Database"}, "ground_state": {"method": "r²SCAN", "program": "dft", "energy_above_hull_meV_per_atom": 12, "magnetic_order": "none"}, "notes_on_the_results": {"notes": ["The zone's boundary is listed only where a wave doubles the cell. The softest mode there has 95% of its kinetic energy on Ta, and moves the atoms mostly along b."]}, "run_times": {"this_property": ["r²SCAN single point, 48 runs: from 14 s (10 atoms, 512 k-points) to 88 s (20 atoms, 256 k-points) on 16 vCPUs, summing to 41 min.", "phonopy, phonon spectrum and thermal properties from given force constants (10 atoms): 2 s on 4 vCPUs (AMD EPYC).", "phonopy, phonon density of states from given force constants (10 atoms): 2 s on 4 vCPUs (AMD EPYC).", "phonopy, phonon dispersion from given force constants (10 atoms): 1 s on 4 vCPUs (AMD EPYC).", "Together these used 11 vCPU-hours."]}}